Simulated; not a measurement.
{"formula": "MgPSeS2", "space_group": "C2/m", "property": "point defect", "of": {"defect": "interstitial H"}, "method": {"name": "HSE06 supercell at one k-point, with the atoms held where r²SCAN+rVV10 left them after a search in PBEsol, and corrected for its size", "program": "VASP 6.6.1, with our DFT code for the band gap and the permittivities, and pydefect 0.10.1 for the correction", "known_error": "Hydrogen's levels were 0.09 eV from measured ones on average in eight semiconductors, though in wide gaps it came out deep where a shallow state is also seen."}, "notes": ["Charges from +1 to −1 were calculated, in a supercell of 50 atoms whose images lie 10.6 Å apart. There, at one mean-value k-point, away from Γ, VASP relaxed 14 defect structures with PBEsol, and then, with r²SCAN+rVV10, the best at each charge that the defect held. A relaxation stops, often at its first step in the second functional, once it is predicted to gain under 4 meV more in the first or 8 meV in the second, and that gain is counted. One that runs out of steps may have up to 50 meV left. The size correction (after Kumagai and Oba) uses a static permittivity of 4.5 to 9.5 by axis.", "Only its likeliest places were calculated, so a lower one may have been missed. Only the nearest neighbours are listed, so longer bonds may be left out.", "The remaining notes are on the crystal's structure and ground state.", "The gap in r²SCAN+rVV10 is typically 20 to 30% too narrow, by our tests."], "caution": "Some of these results are doubtful; see the notes after them.", "structure": {"cell": {"a": 6.222, "b": 10.607, "c": 6.987, "beta": 106.26}, "sites": [["Mg", "4g", 0, 0.1696, 0], ["P", "4i", 0.4397, 0, 0.836], ["Se", "4i", 0.2545, 0, 0.2606], ["S", "8j", 0.2409, 0.3385, 0.239]], "relaxed_in": "r²SCAN+rVV10", "starting_structure": "a calculated one from the Open Quantum Materials Database"}, "values": {"host_band_gap_eV": 3.45, "stable_charges": [1, -1], "transition_levels": [{"charges": "+1/-1", "above_valence_band_eV": 1.88, "below_conduction_band_eV": 1.57}]}, "ground_state": {"method": "r²SCAN+rVV10", "program": "our DFT code", "energy_above_hull_meV_per_atom": 5, "magnetic_order": "none"}, "notes_on_the_results": {"notes": ["VASP then ran HSE06 on three of the defect's structures and on the perfect cell, with the atoms held. Those are the states that were stable in r²SCAN or might become so, and the hybrid hasn't tested any other charge. The valence-band top is the perfect cell's highest level, moved by r²SCAN's step from its k-point to the true top, and the gap of 3.4 eV is HSE06's by our DFT code.", "As the Fermi level rises through the gap, the defect's charge goes from +1 to −1. (+1/−1) lies 1.88 eV above the valence-band top and 1.57 eV below the conduction-band bottom. It takes more than one electron at once (negative U), and there the charge 0 lies 0.32 eV higher.", "Counting from the valence-band top, the study from r²SCAN+rVV10's energies, in the same gap, has (+1/−1) at 1.83 eV.", "At a charge of +1, it has 1 S at 1.35 Å. At a charge of −1, it has 1 P at 1.39 Å.", "HSE06 often makes so wide a gap too narrow, by a few tenths of an eV or, in the widest, by over 2 eV, so levels may lie further from one edge or both than is given, and one just inside the true gap may be missed."]}, "run_times": {"this_property": ["Our DFT code, r²SCAN single point, 2 runs (10 atoms): 9 s (45 k-points) and 19 s (180 k-points) on 4 vCPUs (AMD EPYC).", "Our DFT code, r²SCAN single point with band energies (10 atoms, 45 k-points, bands at 99 k-points): 7 s on 16 vCPUs (AMD EPYC).", "Our DFT code, r²SCAN single point with band energies, 2 runs (10 atoms, 45 k-points): 10 s (bands at 11 k-points) and 13 s (bands at 33 k-points) on 4 vCPUs (AMD EPYC).", "Our DFT code, HSE06 single point with band energies (10 atoms, 45 k-points, bands at 3 k-points): 38 s on 16 vCPUs (AMD EPYC).", "Our DFT code, r²SCAN single point with band energies (10 atoms, 100 k-points, bands at 4 k-points): 13 s on 4 vCPUs (Intel Xeon).", "Our DFT code, r²SCAN DFPT Γ-point phonons, permittivity and Born charges with their ground state (10 atoms, 84 k-points, further k-points of its own for the field's response): 57 s on 16 vCPUs (Intel Xeon).", "pydefect, finite-size charge corrections, 16 runs: 2 to 3 s each on 4 vCPUs, summing to 37 s.", "Its runs, timed or not, include those on the perfect crystal, and the semilocal search for the defect's structures."]}}